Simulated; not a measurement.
{"formula": "YPtZn", "space_group": "Pnma", "property": "surface energy and work function", "of": {"face": "(2 1 0)", "termination": "Pt, with Y at 0.24 Å beneath it as cut"}, "method": {"name": "r²SCAN on a slab", "program": "dft", "known_error": "In our r²SCAN tests, work functions were 0.2 eV too low on average and up to 0.7 (37 faces of 16 crystals), and five elements' mean surface energies within 21% of measurement; compounds' are untested."}, "notes": ["The surface stress is rough: in our test on one face of a metal, it went from 0.8 to 1.9 N/m with the mesh and the thickness.", "The cut breaks 13.7 Y–Zn (3.14 to 3.44 Å), 9.2 Pt–Zn (2.64 to 2.70 Å), 9.2 Y–Pt (2.96 to 2.97 Å), 4.6 Y–Y (3.61 Å) and 2.3 Zn–Zn (3.04 Å) bonds per nm², for the two new faces together.", "The slab is bare and stoichiometric. A learned potential (PET-OMat) chose its cut and starting positions, from which r²SCAN relaxed it. A reconstruction may have been missed, and no other thickness was tried.", "The values leave out spin–orbit coupling."], "caution": "The crystal's structure or ground state is in some doubt; see the notes after the results.", "structure": {"cell": {"a": 6.934, "b": 4.143, "c": 8.092}, "sites": [["Y", "4c", 0.039, 0.25, 0.1878], ["Pt", "4c", 0.2566, 0.25, 0.8823], ["Zn", "4c", 0.1412, 0.25, 0.5653]], "relaxed_in": "r²SCAN", "starting_structure": "a calculated one from the Materials Cloud three-dimensional crystals database, as copied in the data set Massive Atomic Diversity", "slab": {"atoms": 48, "thickness_A": 10.6, "surface_cell": {"a": 8.09, "b": 10.8, "gamma": 90.0}}}, "values": {"surface_energy_J_per_m2": 1.16, "work_function_eV": 3.64, "tensile_surface_stress_averaged_over_directions_N_per_m": 1.0, "outer_atoms_move_out_from_slab_middle_A": {"Pt": -0.22}}, "ground_state": {"method": "r²SCAN", "program": "dft", "energy_above_hull_meV_per_atom": 0, "magnetic_order": "none"}, "notes_on_the_results": {"notes": ["The remaining notes are on the crystal's structure and ground state.", "Learned potentials relaxed some other structures of this formula and put them higher, and DFT didn't calculate them, so one may still be lower."]}, "run_times": {"this_property": ["The learned potential PET-OMat, first guess at the structure, which DFT may not use (12 atoms): 8 s on 4 vCPUs (AMD EPYC).", "The learned potential PET-OMat, screening and relaxations of candidate slabs, 3 runs (at most 112 atoms): from 45 s (1 face) to 3.7 min (13 faces) on 16 vCPUs (AMD EPYC), summing to 5.2 min.", "r²SCAN relaxation in a fixed cell, 4 runs (cell with vacuum): from 28 s (24 atoms, 54 k-points, 4 steps) to 52 s (48 atoms, 20 k-points, 4 steps) on 16 vCPUs (AMD EPYC), summing to 2.5 min.", "r²SCAN single point, 7 runs: from 19 s (12 atoms, 1,008 k-points) to 52 s (24 atoms, 112 k-points, cell with vacuum) on 16 vCPUs (AMD EPYC), summing to 3.7 min.", "Together these used 3.1 vCPU-hours.", "These runs were for 4 cuts of its faces together."]}}